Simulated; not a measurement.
{"formula": "LaSe2", "space_group": "P4/nmm", "property": "surface energy and work function", "of": {"face": "(1 0 0)", "termination": "LaSe2, with LaSe2 at 2.11 Å beneath it as cut"}, "method": {"name": "r²SCAN+rVV10 on a slab", "program": "dft", "known_error": "In our r²SCAN tests, work functions were 0.2 eV too low on average and up to 0.7 (37 faces of 16 crystals), and five elements' mean surface energies within 21% of measurement; compounds' are untested."}, "notes": ["The surface stress is rough: in our test on one face of a metal, it went from 0.8 to 1.9 N/m with the mesh and the thickness.", "The cut breaks 16.5 La–Se (3.08 to 3.18 Å) and 5.5 Se–Se (2.98 Å) bonds per nm², for the two new faces together.", "The slab is bare and stoichiometric. A learned potential (PET-OMat) chose its cut and starting positions, from which r²SCAN+rVV10 relaxed it, with its middle held. A reconstruction may have been missed, and no other thickness was tried.", "The remaining notes are on the crystal's structure and ground state.", "A real form can lie above another if it is made at high pressure or temperature. DFT can also misrank two forms, as r²SCAN puts rutile above anatase, and hcp Co above bcc."], "caution": "Some of these results are doubtful; see the notes after them.", "values": {"surface_energy_J_per_m2": 0.98, "work_function_eV": null, "tensile_surface_stress_averaged_over_directions_N_per_m": 0.4, "outer_atoms_move_out_from_slab_middle_A": {"La": -0.24, "Se": 0.07}}, "structure": {"origin_choice": 2, "cell": {"a": 4.213, "c": 8.636}, "sites": [["La", "2c", 0.25, 0.25, 0.2754], ["Se", "2a", 0.75, 0.25, 0], ["Se", "2c", 0.25, 0.25, 0.6345]], "relaxed_in": "r²SCAN+rVV10", "starting_structure": "a calculated one from the Materials Project", "slab": {"atoms": 24, "thickness_A": 16.9, "surface_cell": {"a": 4.21, "b": 8.64, "gamma": 90.0}}}, "ground_state": {"method": "r²SCAN+rVV10", "program": "dft", "energy_above_hull_meV_per_atom": 35, "magnetic_order": "none"}, "notes_on_the_results": {"notes": ["The crystal has next to no gap, but the slab has one of 0.24 eV, and its Fermi level is taken at the middle of that. So its levels are unreliable, and aren't given as values.", "Relaxed in a learned potential, the crystal itself gains a little by distorting, which may have lowered this surface energy by up to 0.07 J/m².", "Another cut of this face, which the learned potential puts about as low or lower, wasn't calculated to the end or failed a check.", "The remaining notes are on the crystal's structure and ground state.", "The crystal lies 35 meV per atom above another structure of this formula, one from the Materials Project in space group P2_1/c."]}, "run_times": {"this_property": ["The learned potential PET-OMat, first guess at the structure, which DFT may not use (6 atoms): 6 s on 4 vCPUs (AMD EPYC).", "The learned potential PET-OMat, screening and relaxations of candidate slabs, 3 runs (at most 112 atoms): from 45 s (1 face) to 2.8 min (12 faces) on 16 vCPUs (AMD EPYC), summing to 4.5 min.", "r²SCAN+rVV10 relaxation in a fixed cell, 4 runs (cell with vacuum): from 9 s (12 atoms, 81 k-points, 4 steps) to 2.2 min (48 atoms, 20 k-points, 6 steps) on 16 vCPUs (AMD EPYC), summing to 3.9 min.", "r²SCAN+rVV10 single point, 7 runs: from 10 s (12 atoms, 169 k-points, cell with vacuum) to 2.4 min (30 atoms, 60 k-points, cell with vacuum) on 16 vCPUs (AMD EPYC), summing to 6.5 min.", "r²SCAN+rVV10 single point (6 atoms, 1,352 k-points): 22 s on 4 vCPUs (AMD EPYC).", "r²SCAN+rVV10 single point with band energies, 2 runs (cell with vacuum): 59 s (24 atoms, 91 k-points, bands at 26 k-points) and 3.1 min (48 atoms, 42 k-points, bands at 17 k-points) on 16 vCPUs (AMD EPYC).", "Together these used 5.1 vCPU-hours.", "These runs were for 4 cuts of its faces together."]}}